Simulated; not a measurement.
{"material": "amorphous SiO₂/largely crystalline HfO₂ with an oxide layer of 50% Dy and 50% Nd", "family": "dipole layers between amorphous silica and largely crystalline hafnia", "design": {"dopant": "Dy", "codopant": "Nd", "share": 50}, "added_cations_1e14_per_cm2": {"Dy": 3.63, "Nd": 3.63}, "method": "Learned potentials made this structure. NEP89 quenched the two films, and PET-MAD relaxed them, and then, with every mass set to 25 u, melted the middle of the stack at 5000 K, held it at 3200 K for 4.5 ps, cooled it to 1400 K in 9 ps and then to 100 K, and relaxed it. r²SCAN in our DFT code at 500 eV (PAW, Γ point, dipole correction) then relaxed it for up to 12 steps, towards 0.12 eV/Å. Atoms tagged 0 stayed where the potentials put them, and those tagged 2 moved as one body. The undoped stacks' and crystalline oxides' values were calculated beforehand in our DFT code, with the same PAW files. A threshold shift is the vacuum step of a blank, which is the same stack with a layer of HfO₂, less this stack's. The learned potential is poor for open 4f shells, so it melted Y in place of Dy, and only the DFT relaxation tells the two apart. There Dy is trivalent, with its 4f electrons held in the core, so their levels are left out of the gap. The learned potential is poor for open 4f shells, so it melted La in place of Nd, and only the DFT relaxation tells the two apart. There Nd is trivalent, with its 4f electrons held in the core, so their levels are left out of the gap.", "check_against_measurements": "This method missed its check: for six elements, differences between mean shifts were 0.32 V off, where 0.25 was allowed and predicting no change gives 0.44. That supports a large change's direction, and not its size. The other quantities are unchecked. Measured with Dy alone, in other stacks: about −0.25 V from a 1 nm cap, of which an unknown share reached the interface (Van Elshocht et al., Journal of Vacuum Science and Technology B 27, 209, 2009). No measured shift was compared for Nd.", "limits": "There is no silicon channel, gate metal or fixed charge, and the layer was put at the interface by hand. The potentials have no explicit long-range electrostatics. PET-MAD's energies favour large dipoles more than r²SCAN's do, so it probably exaggerates differences between layers. The slab's free faces can set its gap. The melt's height is fixed by an assumed volume for each oxide, which the added thickness mostly repeats.", "note": "This is one small glass. Its step scatters from glass to glass by 0.6 to 1.2 V, depending on the layer, so only the mean of many is a prediction. A state's shares are as our DFT code divides it among the atoms, and another division would give other shares.", "caution": "Some of these results are doubtful; see the notes after them.", "zero_of_the_shifts": "The blank only adds HfO₂ to HfO₂, which should shift nothing, yet its vacuum step lies 0.26 ± 0.05 V from that of the stack with no layer, for an unknown cause. So the zero of these shifts is unsure by about that much, and those from the blank were mostly more negative than the measured ones.", "threshold_shift_of_all_cells_V": {"mean": -0.592, "standard_error": 0.069, "cells": 128, "mean_from_the_stack_with_no_layer": -0.327}, "r2SCAN": {"vacuum_step_hafnia_less_silica_eV": -1.172, "slab_gap_eV": 4.284, "highest_filled_state_shares": {"O": 0.95, "Si": 0.0, "Hf": 0.05, "Dy": 0.0, "Nd": 0.0}, "lowest_empty_state_shares": {"O": 0.45, "Si": 0.0, "Hf": 0.35, "Dy": 0.04, "Nd": 0.16}, "threshold_shift_V": -0.472, "largest_force_left_eV_per_angstrom": 0.241, "dopants": {"Dy": {"effective_coordination_number": 5.27, "oxygen_bond_angstrom": 2.255, "share_of_its_oxygens_on_Si": 0.52, "share_of_its_oxygens_on_Hf": 0.52}, "Nd": {"effective_coordination_number": 5.5, "oxygen_bond_angstrom": 2.406, "share_of_its_oxygens_on_Si": 0.29, "share_of_its_oxygens_on_Hf": 0.71}}, "Si_O_Si_bridges": 41, "oxygens_on_one_Si": 14, "O_O_bonds": 0}, "structure_from_the_learned_potentials": {"cell_angstrom": [10.5, 10.5, 29.0], "elements": "O O O O O O Si Si Si O O O Si O Si Si Si Si O O O O O Si O O O Si O O Si O O O Si O O O Si O O Si O O O O O Si Si O Si O O O O O Si O O Si O Si O Si Si Si O O Si O O O O Hf Hf O Hf Hf O O Hf O O O Hf O O O O O O O Hf O Hf O O O O O Hf Hf O O O Hf Hf Hf O Hf O Hf O O O Hf O Hf O O O O O Hf O O O O O Hf O O Hf O Hf O O O Hf O O Hf Hf O Dy O Nd O Nd O Dy Dy O Nd O O O O O O Dy O O Nd", "tags": "11001100000011010001100001110101101101101100000100001011100001010101011112222112122221212122212121222122211211112112121221211112221211111111221211111111111111111111", "positions_angstrom": [[5.356, 4.643, 12.717], [7.656, 4.446, 15.437], [2.245, 6.961, 5.817], [9.739, 0.756, 5.03], [10.463, 1.188, 10.577], [6.258, 10.147, 10.404], [4.377, 3.445, 6.598], [8.325, 4.834, 6.379], [2.793, 5.748, 6.746], [3.972, 4.904, 5.966], [1.731, 2.239, 8.669], [9.006, 8.667, 5.358], [3.823, 0.77, 11.27], [3.85, 9.814, 12.082], [6.05, 4.673, 8.607], [7.406, 10.215, 11.495], [5.438, 9.182, 6.435], [8.047, 7.608, 6.155], [8.058, 1.578, 6.801], [2.366, 1.592, 11.291], [3.52, 7.584, 10.737], [2.16, 9.079, 7.568], [0.265, 2.458, 6.607], [9.608, 6.411, 8.39], [4.755, 3.789, 8.159], [6.943, 3.956, 9.709], [10.006, 4.962, 14.596], [10.288, 10.084, 10.894], [3.973, 8.956, 5.759], [0.667, 5.835, 12.159], [6.451, 1.424, 6.679], [0.747, 3.619, 10.777], [4.648, 7.146, 13.033], [10.213, 9.863, 7.238], [4.408, 5.507, 13.626], [2.342, 5.446, 10.098], [1.187, 9.284, 5.16], [5.218, 5.854, 9.519], [7.55, 0.514, 13.824], [9.506, 5.06, 7.492], [9.974, 5.843, 9.875], [8.425, 5.019, 14.042], [5.422, 9.258, 8.078], [1.712, 4.614, 7.217], [3.032, 2.526, 6.485], [6.487, 8.022, 6.028], [5.645, 2.652, 5.967], [3.653, 6.348, 9.641], [9.346, 2.083, 5.941], [3.34, 6.514, 8.058], [2.411, 8.58, 6.032], [6.914, 4.845, 7.226], [8.698, 9.742, 10.685], [8.411, 7.38, 7.764], [0.643, 9.397, 9.71], [7.424, 8.37, 18.739], [1.238, 2.139, 10.229], [0.404, 7.352, 8.161], [8.251, 6.157, 5.442], [1.647, 2.975, 7.239], [6.047, 0.08, 5.875], [3.569, 8.206, 12.27], [5.942, 1.275, 8.212], [0.813, 5.293, 10.655], [10.173, 9.781, 5.617], [5.38, 0.021, 9.078], [8.738, 3.546, 5.457], [3.933, 0.362, 9.679], [0.667, 8.96, 8.182], [7.67, 1.175, 12.277], [2.418, 8.224, 13.432], [4.939, 1.761, 11.775], [2.412, 7.337, 16.15], [2.054, 4.439, 22.437], [9.051, 4.433, 22.443], [0.302, 0.298, 22.146], [0.307, 7.022, 23.539], [2.975, 6.546, 17.811], [2.964, 0.046, 17.077], [7.305, 5.548, 22.158], [9.693, 9.911, 16.309], [7.305, 0.299, 22.152], [5.556, 5.879, 23.97], [0.286, 3.019, 21.954], [3.803, 1.77, 23.538], [9.205, 4.294, 20.29], [2.052, 0.63, 23.955], [1.555, 6.873, 19.157], [5.551, 3.067, 23.923], [6.71, 6.816, 16.619], [2.062, 8.322, 23.902], [3.821, 8.272, 21.95], [0.298, 1.771, 23.537], [7.968, 0.346, 17.312], [3.812, 7.024, 23.538], [9.599, 6.915, 19.454], [9.058, 8.32, 23.915], [4.649, 5.486, 18.337], [2.058, 5.883, 23.961], [2.046, 3.069, 23.904], [5.557, 9.684, 22.434], [8.447, 6.928, 17.678], [9.054, 0.624, 23.963], [3.806, 0.299, 22.144], [5.562, 8.321, 23.913], [7.333, 10.315, 19.267], [6.292, 1.563, 16.72], [5.557, 4.434, 22.446], [7.28, 5.415, 18.591], [3.72, 10.198, 18.945], [0.821, 9.563, 15.242], [7.447, 3.574, 19.666], [5.548, 0.624, 23.961], [9.191, 9.794, 20.329], [5.05, 5.706, 15.139], [7.301, 1.77, 23.545], [1.991, 9.809, 20.178], [9.053, 9.684, 22.436], [3.175, 1.941, 19.073], [9.06, 5.877, 23.967], [3.811, 3.02, 21.957], [0.164, 3.07, 18.322], [3.809, 5.546, 22.153], [2.832, 9.084, 15.425], [5.568, 4.108, 20.308], [8.132, 1.678, 19.714], [4.759, 9.095, 15.207], [9.044, 3.068, 23.921], [7.299, 3.017, 21.96], [2.055, 9.688, 22.43], [7.273, 3.116, 17.593], [0.303, 5.545, 22.152], [0.301, 8.513, 19.736], [2.383, 4.517, 17.923], [0.315, 5.106, 19.171], [5.566, 9.671, 20.268], [9.014, 8.119, 16.081], [5.533, 0.554, 18.239], [3.643, 3.787, 19.571], [3.975, 8.201, 18.58], [0.301, 8.27, 21.953], [7.309, 7.024, 23.545], [6.086, 4.879, 16.772], [7.311, 8.269, 21.955], [6.282, 7.694, 14.636], [2.899, 4.986, 13.752], [5.797, 7.218, 19.852], [8.901, 0.392, 14.656], [1.12, 3.751, 13.372], [6.422, 1.161, 14.759], [9.65, 3.6, 16.385], [6.564, 3.262, 11.698], [0.977, 2.698, 15.509], [0.01, 1.499, 19.92], [1.953, 4.378, 20.379], [4.804, 3.012, 16.664], [8.089, 6.574, 13.746], [7.147, 9.529, 13.032], [9.934, 5.482, 17.39], [8.313, 3.914, 12.902], [2.582, 2.403, 16.898], [0.149, 9.458, 12.3], [0.067, 9.681, 18.133], [0.062, 7.676, 13.649]]}, "structure_after_r2SCAN": {"cell_angstrom": [10.5, 10.5, 29.0], "elements": "O O O O O O Si Si Si O O O Si O Si Si Si Si O O O O O Si O O O Si O O Si O O O Si O O O Si O O Si O O O O O Si Si O Si O O O O O Si O O Si O Si O Si Si Si O O Si O O O O Hf Hf O Hf Hf O O Hf O O O Hf O O O O O O O Hf O Hf O O O O O Hf Hf O O O Hf Hf Hf O Hf O Hf O O O Hf O Hf O O O O O Hf O O O O O Hf O O Hf O Hf O O O Hf O O Hf Hf O Dy O Nd O Nd O Dy Dy O Nd O O O O O O Dy O O Nd", "tags": "11001100000011010001100001110101101101101100000100001011100001010101011112222112122221212122212121222122211211112112121221211112221211111111221211111111111111111111", "positions_angstrom": [[5.681, 4.843, 13.053], [7.92, 4.684, 15.081], [2.245, 6.961, 5.817], [9.739, 0.756, 5.03], [10.576, 1.193, 10.608], [6.267, 10.16, 10.376], [4.377, 3.445, 6.598], [8.325, 4.834, 6.379], [2.793, 5.748, 6.746], [3.972, 4.904, 5.966], [1.731, 2.239, 8.669], [9.006, 8.667, 5.358], [3.911, 0.91, 11.242], [3.974, 9.96, 12.066], [6.05, 4.673, 8.607], [7.532, 10.394, 11.299], [5.438, 9.182, 6.435], [8.047, 7.608, 6.155], [8.058, 1.578, 6.801], [2.462, 1.751, 11.303], [3.616, 7.701, 10.608], [2.16, 9.079, 7.568], [0.265, 2.458, 6.607], [9.608, 6.411, 8.39], [4.755, 3.789, 8.159], [6.959, 3.978, 9.699], [10.292, 5.088, 14.285], [10.335, 10.089, 10.855], [3.973, 8.956, 5.759], [0.876, 5.919, 12.073], [6.451, 1.424, 6.679], [0.806, 3.669, 10.748], [4.827, 7.279, 12.866], [10.213, 9.863, 7.238], [4.617, 5.782, 13.751], [2.446, 5.449, 10.09], [1.187, 9.284, 5.16], [5.254, 5.871, 9.511], [7.87, 0.89, 13.523], [9.506, 5.06, 7.492], [10.019, 5.844, 9.861], [8.717, 5.208, 13.706], [5.422, 9.258, 8.078], [1.712, 4.614, 7.217], [3.032, 2.526, 6.485], [6.487, 8.022, 6.028], [5.645, 2.652, 5.967], [3.706, 6.393, 9.61], [9.346, 2.083, 5.941], [3.34, 6.514, 8.058], [2.411, 8.58, 6.032], [6.914, 4.845, 7.226], [8.764, 9.853, 10.449], [8.411, 7.38, 7.764], [0.73, 9.397, 9.706], [8.176, 8.987, 18.162], [1.287, 2.179, 10.231], [0.404, 7.352, 8.161], [8.251, 6.157, 5.442], [1.647, 2.975, 7.239], [6.047, 0.08, 5.875], [3.716, 8.319, 12.124], [5.942, 1.275, 8.212], [0.888, 5.339, 10.592], [10.173, 9.781, 5.617], [5.379, 0.029, 9.062], [8.738, 3.546, 5.457], [3.95, 0.433, 9.671], [0.667, 8.96, 8.182], [7.822, 1.414, 11.919], [2.568, 8.316, 13.237], [5.016, 1.92, 11.726], [2.651, 8.126, 15.875], [2.893, 4.979, 21.882], [9.89, 4.972, 21.888], [1.142, 0.837, 21.59], [1.147, 7.562, 22.983], [3.73, 7.152, 17.186], [3.641, 0.669, 16.551], [8.145, 6.088, 21.603], [10.385, 10.583, 15.773], [8.145, 0.838, 21.597], [6.396, 6.418, 23.414], [1.126, 3.559, 21.399], [4.643, 2.309, 22.983], [10.057, 4.901, 19.748], [2.892, 1.169, 23.4], [2.374, 7.445, 18.621], [6.39, 3.607, 23.367], [7.459, 7.273, 16.075], [2.902, 8.862, 23.346], [4.66, 8.811, 21.395], [1.138, 2.31, 22.982], [8.671, 1.086, 16.824], [4.651, 7.564, 22.982], [10.421, 7.516, 18.87], [9.897, 8.859, 23.36], [5.321, 6.143, 18.087], [2.897, 6.422, 23.406], [2.885, 3.609, 23.349], [6.397, 10.224, 21.878], [9.182, 7.473, 17.217], [9.893, 1.164, 23.408], [4.646, 0.838, 21.588], [6.401, 8.86, 23.358], [8.154, 10.9, 18.783], [6.926, 2.232, 16.357], [6.396, 4.973, 21.891], [7.964, 6.071, 18.236], [4.425, 10.816, 18.359], [1.484, 10.59, 14.7], [8.292, 4.109, 19.287], [6.388, 1.164, 23.406], [9.999, 10.323, 19.795], [5.173, 6.296, 15.252], [8.141, 2.31, 22.99], [2.757, 10.368, 19.644], [9.892, 10.223, 21.881], [3.689, 2.422, 18.629], [9.9, 6.417, 23.412], [4.651, 3.56, 21.402], [1.069, 3.563, 17.827], [4.648, 6.086, 21.598], [3.281, 9.702, 14.967], [6.358, 4.509, 19.773], [9.061, 2.237, 19.236], [5.205, 9.424, 14.812], [9.884, 3.607, 23.366], [8.139, 3.557, 21.405], [2.895, 10.228, 21.875], [7.973, 3.71, 17.308], [1.143, 6.085, 21.597], [1.114, 9.093, 19.146], [3.048, 5.174, 17.315], [1.18, 5.67, 18.61], [6.411, 10.24, 19.762], [9.922, 8.661, 15.665], [6.26, 1.145, 17.809], [4.489, 4.272, 18.954], [4.736, 8.821, 17.992], [1.141, 8.81, 21.397], [8.149, 7.564, 22.989], [6.712, 5.457, 16.616], [8.15, 8.808, 21.4], [6.631, 8.009, 14.184], [3.156, 5.132, 13.892], [6.471, 7.905, 19.33], [9.298, 0.874, 14.198], [1.453, 3.874, 13.182], [6.801, 1.669, 14.431], [10.061, 3.934, 16.154], [6.649, 3.452, 11.727], [1.235, 2.873, 15.203], [0.917, 1.951, 19.41], [2.83, 4.944, 19.806], [5.408, 3.662, 16.765], [8.501, 6.794, 13.432], [7.422, 9.839, 12.895], [10.54, 5.894, 16.919], [8.556, 4.128, 12.558], [2.946, 3.026, 16.533], [0.057, 9.423, 12.263], [0.806, 10.423, 17.624], [0.384, 7.665, 13.605]]}, "notes_on_the_results": {"known_limit": "Where our DFT code holds a lanthanide's 4f shell in the core, it uses pslibrary's PAW files with an added f projector. That projector was set by agreement with VASP, so a repeat in VASP isn't wholly independent. "}, "run_times": ["melt and quench of 2 cells with the learned potential PET-MAD, 64 runs (164 atoms): 3,372 to 6,911 s each on 4 vCPUs (AMD EPYC).", "r²SCAN relaxation in our DFT code, 128 runs (164 atoms): 130 to 1,704 s each on 16 vCPUs (AMD EPYC, Intel Xeon).", "HSE06 single point in our DFT code, 4 runs (164 atoms): 450 to 790 s each on 16 vCPUs (AMD EPYC)."]}